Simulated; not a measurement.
{"formula": "SrBi2O6", "space_group": "P-31m", "property": "relaxed structure and ground state", "method": {"name": "SCAN", "program": "VASP 6.6.1", "in_general": "The crystal is relaxed with density functional theory in VASP, a plane-wave PAW code, using SCAN, a meta-GGA functional, with spin. DFT starts from a learned potential's guess (PET-MAD or PET-OMat) where that lies near the starting structure, and from the starting structure too where the guess goes far. A few collinear magnetic orders are tried wherever a moment survives, and the relaxation keeps the starting symmetry unless such an order lowers it. All this is at 0 K, for perfectly ordered crystals, without zero-point energy, spin–orbit coupling, a Hubbard U or long-range dispersion forces. VASP gives the energies, forces and stresses, and our own optimiser moves the atoms and the cell, with the stress corrected for the finite cutoff."}, "values": {"volume_Å3_per_atom": 15.91, "density_g_per_cm3": 6.98, "formation_energy_eV_per_atom": -1.379, "band_gap_eV": 1.66, "least_direct_gap_eV": 1.89, "magnetic_order": "none"}, "structure": {"cell": {"a": 5.569, "c": 5.332}, "sites": [["Sr", "1a", 0, 0, 0], ["Bi", "2d", "1/3", "2/3", 0.5], ["O", "6k", 0.3707, 0, 0.2809]], "relaxed_in": "SCAN", "starting_structure": "a measured one from the Crystallography Open Database", "before_relaxation": {"space_group": "P-31m", "cell": {"a": 5.541, "c": 5.34}, "sites": [["Sr", "1a", 0, 0, 0], ["Bi", "2d", "1/3", "2/3", 0.5], ["O", "6k", 0.3722, 0, 0.2764]]}}, "measured": ["Measured at an unlisted temperature: a = 5.541 Å and c = 5.340 Å (Kumada et al., Journal of Asian Ceramic Societies 2, 150, 2014; COD 1544910). The relaxed volume is 0.9% larger. In the measured cell, the relaxed fractional coordinates put every atom within 0.03 Å of its measured place."], "notes_on_the_results": {"notes": ["Relaxed SrBi₂O₆: space group P-31m, 9 atoms in the primitive cell, 15.91 Å³ per atom, 6.98 g/cm³", "Neighbours: Sr has 6 O at 2.55 Å [SrO₆ octahedron]. Bi has 6 O at 2.11 Å [BiO₆ octahedron, angles 81 to 95°]. O has 2 Bi at 2.11 Å (99° apart) and 1 Sr at 2.55 Å. The shortest Bi–Bi distance is 3.22 Å.", "Formation energy: −1.379 eV per atom, from fcc Sr (space group Fm-3m, ferromagnetic in SCAN, unlike the real metal), rhombohedral Bi (space group R-3m) and O₂ molecules.", "Magnetism: no moments survive from a start with parallel spins.", "Band gap (SCAN): 1.66 eV, indirect, from a point near k = (0.33, 0.33, 0.24) to Γ. The least direct gap is 1.89 eV, at Γ. Here k is in the reciprocal axes of the conventional cell."]}, "run_times": {"this_calculation": ["VASP, SCAN single point, 2 runs (9 atoms): 1.8 min (150 k-points) and 2.1 min (4×4×4 k-mesh, spin-polarised, light settings) on 4 vCPUs (AMD EPYC).", "The learned potential PET-OMat, finite-difference Hessian to precondition DFT's relaxation (9 atoms): 11 s on 4 vCPUs (AMD EPYC).", "VASP, SCAN relaxation (9 atoms, 4×4×4 k-mesh, 3 steps): 4.0 min on 4 vCPUs (AMD EPYC).", "VASP, SCAN single point with band energies (9 atoms, 80 k-points, bands at 102 k-points): 7.0 min on 4 vCPUs (AMD EPYC).", "Together these used 60 vCPU-minutes."]}}